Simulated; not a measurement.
{"formula": "Cu2NiO3", "space_group": "Pmmn", "property": "surface energy and band edges", "of": {"face": "(0 2 1)", "termination": "Cu, with O at 0.09 Å beneath it as cut"}, "method": {"name": "r²SCAN+U (U = 2.4 eV on Ni) on a slab, with HSE06 for the band edges that are marked so", "program": "dft"}, "notes": ["The cut breaks 8.9 Cu–O (1.91 to 2.52 Å) and 8.9 Ni–O (2.10 to 2.16 Å) bonds per nm², for the two new faces together.", "With a U, the d or f electrons at a face may have several states, and no other was sought.", "The slab is bare and stoichiometric. A learned potential (PET-OMat) chose its cut and starting positions, from which r²SCAN+U relaxed it, with its middle held.", "The remaining notes are on the crystal's structure and ground state.", "r²SCAN binds monovalent Cu in oxides too weakly against divalent Cu and the metal, by about 0.1 eV for each Cu atom in our test against measurement. So it makes Cu₂O unstable against CuO and Cu, though the real one is stable.", "r²SCAN+U can choose the wrong magnetic order, or give one to a crystal that really has none."], "caution": "Some of these results are doubtful; see the notes after them.", "structure": {"origin_choice": 2, "cell": {"a": 3.996, "b": 9.348, "c": 3.156}, "sites": [["Cu", "4e", 0.25, 0.5868, 0.1704], ["Ni", "2a", 0.25, 0.25, 0.3691], ["O", "2b", 0.25, 0.75, 0.5341], ["O", "4e", 0.25, 0.0968, 0.8833]], "relaxed_in": "r²SCAN+U (U = 2.4 eV on Ni)", "starting_structure": "a calculated one from the Open Quantum Materials Database", "slab": {"atoms": 144, "thickness_A": 15.7, "surface_cell": {"a": 7.99, "b": 11.28, "gamma": 90.0}}}, "values": {"surface_energy_J_per_m2": null, "ionisation_energy_eV": null, "electron_affinity_eV": null}, "ground_state": {"method": "r²SCAN+U", "program": "dft", "energy_above_hull_meV_per_atom": 47, "magnetic_order": "antiferromagnetic"}, "notes_on_the_results": {"notes": ["The slab, or the cell that it's set against, may not have kept the crystal's state of spins and orbitals, since the slab has under a quarter of that cell's gap. So its figures are unreliable, and none is given as a value.", "The remaining notes are on the crystal's structure and ground state.", "The crystal has moments on Cu, which has no U, and in our tests on such compounds the gap in r²SCAN+U was typically a third of HSE06's."], "on_the_method": {"known_error": "None applies, since it gives no value."}}, "run_times": {"this_property": ["The learned potential PET-OMat, first guess at the structure, which DFT may not use (24 atoms): 11 s on 4 vCPUs (Intel Xeon).", "The learned potential PET-OMat, screening and relaxations of candidate slabs, 4 runs: from 48 s (at most 96 atoms, 1 face) to 4.5 min (at most 162 atoms, 5 faces) on 16 vCPUs, summing to 9.2 min.", "r²SCAN+U relaxation in a fixed cell, 6 runs (spin-polarised, cell with vacuum): from 70 s (48 atoms, 12 k-points, 5 steps) to 4.4 min (144 atoms, 6 k-points, 5 steps) on 16 vCPUs (AMD EPYC), summing to 14 min.", "r²SCAN+U single point, 12 runs (spin-polarised): from 13 s (24 atoms, 72 k-points) to 7.2 min (144 atoms, 12 k-points, cell with vacuum) on 16 vCPUs, summing to 22 min.", "r²SCAN+U single point with band energies, 3 runs (spin-polarised, cell with vacuum): from 4.3 min (72 atoms, 27 k-points, bands at 23 k-points) to 13 min (144 atoms, 12 k-points, bands at 17 k-points) on 16 vCPUs (AMD EPYC), summing to 23 min.", "r²SCAN+U single point with band energies (24 atoms, 32 k-points, bands at 1 k-point, spin-polarised): 29 s on 4 vCPUs (AMD EPYC).", "HSE06 single point with band energies (24 atoms, 32 k-points, bands at 4 k-points, spin-polarised): 65 s on 16 vCPUs (AMD EPYC).", "HSE06 single point, 3 runs (spin-polarised, cell with vacuum): from 6.9 min (48 atoms, 12 k-points) to 24 min (96 atoms, 6 k-points) on 16 vCPUs (AMD EPYC), summing to 42 min.", "Together these used 30 vCPU-hours.", "These runs were for 3 cuts of its faces together."]}}